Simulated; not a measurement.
{"title": "The residual resistivity of amorphous Ir80C20", "composition, at.%": {"Ir": 80.0, "C": 20.0}, "series": ["The residual resistivity of amorphous Ir–C"], "method": "The Kubo–Greenwood formula, summed by our own script on the levels and velocities of plane-wave PAW DFT in VASP 6.6.1, in r²SCAN, PBEsol and LDA, all on structures that PBEsol relaxed at 520 eV on 2×2×2 k-points. Each method has one self-consistent run on each cell, on 8 other inequivalent k-points, at 400 eV, with a Gaussian smearing of 0.1 eV and the PBE PAW datasets C and Ir. The runs have no spin, and no moments were tried. A periodic cell conducts perfectly by itself, so each one's conductivity, as a mean over directions, was summed with an added scattering rate η of 0.1 to 0.5 eV (a Lorentzian's half width), and fitted to 1/(ρ + aη) + cη. The result is the cells' mean ρ, and the extrapolation is our own. The atoms are at rest, so it leaves out phonons, as well as grain boundaries, surfaces, spin–orbit coupling and localisation beyond the cell.", "structures found by": "Three glasses of 140 atoms in a cube were quenched on the learned potential PET-MAD-XS, which has no spin, with every mass set to 40 u. Each random packing was held at 4200 K for 4 ps, cooled to 1260 K at a fixed volume, in 20 ps, and then further at zero pressure. The learned potential PET-MAD relaxed its atoms, and PBEsol then relaxed those and its volume. That is a far faster quench than any real one, and a deposited film may be less dense, differently ordered, partly crystalline or of several phases.", "our tests": "We haven't tested the size of the glass's cell, or the speed of its quench.", "lab check": "This method missed its lab check on glasses. r²SCAN (or PBEsol, for one with moments) was off by a factor of 1.5 on average, where our limit for passing is 1.35, against the measured resistivities of 14 amorphous alloys of transition metals with Si, Al or N. It was too low for 12 of them, and sevenfold too low for the richest in Si. It also put two of Ti with Si in the wrong order, among three pairs that differ only in composition. All were of two elements, only one had N, and none had Cu, Ru, Rh, Ir, B, C, O or two transition metals.", "doubts": ["Some of these results are doubtful; see the notes after them."], "results": {"r²SCAN": {"the residual resistivity, in µΩ·cm": 117, "the same from each cell alone, µΩ·cm": [123, 111, 118], "the same from η of 0.2 to 0.6 eV, µΩ·cm": 116, "states at the Fermi level, per eV and atom": 0.79}, "PBEsol": {"the residual resistivity, in µΩ·cm": 115, "the same from each cell alone, µΩ·cm": [120, 109, 115], "the same from η of 0.2 to 0.6 eV, µΩ·cm": 114, "states at the Fermi level, per eV and atom": 0.85}, "LDA": {"the residual resistivity, in µΩ·cm": 114, "the same from each cell alone, µΩ·cm": [119, 108, 114], "the same from η of 0.2 to 0.6 eV, µΩ·cm": 113, "states at the Fermi level, per eV and atom": 0.85}}, "the methods' range, as % of their mean": 3, "each element's rough share of the states at the Fermi level within the atoms' spheres, in r²SCAN, %": {"Ir": 98, "C": 2}, "the relaxed cells, in PBEsol": {"density, g/cm³": 19.2, "shortest and typical distance from an atom of the first element to the nearest of the second, Å": {"C–C": [1.42, 2.94], "C–Ir": [1.92, 1.98], "Ir–Ir": [2.46, 2.6]}}, "the first cell": {"vectors, Å": [[12.37, 0.0, 0.0], [0.0, 12.37, 0.0], [0.0, 0.0, 12.37]], "atoms, Å": [["C", 9.83, 6.81, 4.03], ["C", 1.5, 5.42, 6.51], ["C", 1.31, 4.38, 5.54], ["C", 10.31, 9.7, 9.99], ["C", 9.19, 3.86, 3.13], ["C", 7.51, 3.21, 6.13], ["C", 7.32, 1.75, 8.75], ["C", 9.03, 2.82, 0.29], ["C", 3.14, 1.91, 0.68], ["C", 0.58, 6.49, 0.44], ["C", 0.33, 2.26, 9.51], ["C", 5.03, 11.76, 12.08], ["C", 9.83, 0.59, 6.25], ["C", 4.93, 4.44, 2.19], ["C", 12.0, 8.82, 4.9], ["C", 0.2, 5.47, 10.11], ["C", 8.12, 6.25, 1.5], ["C", 11.38, 10.93, 7.05], ["C", 4.2, 4.87, 11.47], ["C", 9.63, 4.57, 9.09], ["C", 6.3, 2.87, 0.02], ["C", 7.34, 11.51, 7.13], ["C", 11.7, 1.71, 2.03], ["C", 4.51, 7.6, 7.76], ["C", 1.76, 4.38, 1.68], ["C", 4.65, 4.25, 8.41], ["C", 4.45, 4.99, 5.13], ["C", 6.86, 6.78, 6.02], ["Ir", 10.4, 5.64, 5.51], ["Ir", 2.31, 8.42, 6.24], ["Ir", 5.34, 11.83, 7.66], ["Ir", 6.64, 12.15, 5.34], ["Ir", 4.42, 0.89, 9.6], ["Ir", 2.0, 0.17, 1.08], ["Ir", 8.83, 0.18, 8.0], ["Ir", 5.08, 3.13, 10.9], ["Ir", 7.2, 7.7, 7.72], ["Ir", 0.92, 7.48, 4.18], ["Ir", 11.15, 3.42, 2.92], ["Ir", 6.29, 0.83, 0.16], ["Ir", 3.2, 1.14, 7.34], ["Ir", 2.06, 2.53, 5.22], ["Ir", 8.56, 7.82, 5.41], ["Ir", 1.75, 7.6, 8.61], ["Ir", 11.37, 6.18, 2.9], ["Ir", 0.66, 11.91, 11.26], ["Ir", 6.73, 2.26, 4.46], ["Ir", 4.21, 3.55, 6.58], ["Ir", 0.84, 3.7, 10.77], ["Ir", 9.8, 7.0, 7.71], ["Ir", 8.73, 2.25, 2.12], ["Ir", 11.61, 8.45, 8.98], ["Ir", 0.03, 1.26, 3.89], ["Ir", 5.15, 9.25, 6.94], ["Ir", 8.47, 6.49, 11.88], ["Ir", 0.84, 10.23, 7.5], ["Ir", 4.75, 11.29, 3.7], ["Ir", 3.08, 3.15, 9.03], ["Ir", 4.51, 8.08, 2.1], ["Ir", 3.32, 6.11, 7.07], ["Ir", 0.62, 7.26, 10.95], ["Ir", 11.24, 4.7, 7.8], ["Ir", 12.33, 4.62, 0.81], ["Ir", 10.63, 6.01, 10.14], ["Ir", 8.88, 10.99, 10.71], ["Ir", 8.41, 11.56, 0.9], ["Ir", 0.09, 8.43, 1.83], ["Ir", 10.54, 10.18, 1.6], ["Ir", 4.31, 1.06, 2.08], ["Ir", 4.21, 3.45, 3.82], ["Ir", 3.86, 8.82, 9.26], ["Ir", 3.2, 6.39, 10.7], ["Ir", 11.08, 11.24, 8.97], ["Ir", 4.19, 8.96, 4.58], ["Ir", 8.63, 4.47, 7.26], ["Ir", 9.08, 2.66, 9.29], ["Ir", 2.36, 0.03, 3.77], ["Ir", 1.46, 9.68, 10.12], ["Ir", 8.9, 0.7, 4.49], ["Ir", 2.32, 9.27, 2.8], ["Ir", 2.46, 1.53, 11.15], ["Ir", 9.25, 3.26, 5.03], ["Ir", 7.93, 8.0, 2.54], ["Ir", 6.53, 3.68, 8.86], ["Ir", 6.48, 8.05, 0.34], ["Ir", 6.18, 5.91, 1.89], ["Ir", 4.18, 8.81, 11.82], ["Ir", 11.14, 1.21, 10.03], ["Ir", 0.64, 2.58, 7.58], ["Ir", 6.47, 10.09, 2.1], ["Ir", 6.43, 4.88, 5.58], ["Ir", 11.53, 9.58, 11.62], ["Ir", 3.37, 11.4, 11.14], ["Ir", 8.83, 8.31, 9.87], ["Ir", 9.56, 4.84, 1.28], ["Ir", 0.4, 11.09, 2.47], ["Ir", 0.99, 10.29, 4.83], ["Ir", 3.28, 11.1, 5.95], ["Ir", 10.52, 3.51, 11.45], ["Ir", 8.81, 1.24, 11.41], ["Ir", 4.4, 1.14, 5.01], ["Ir", 9.0, 8.89, 0.13], ["Ir", 8.69, 10.6, 3.42], ["Ir", 10.99, 11.63, 5.22], ["Ir", 7.31, 10.2, 8.64], ["Ir", 1.17, 4.88, 3.61], ["Ir", 10.85, 9.07, 6.47], ["Ir", 4.08, 10.79, 1.26], ["Ir", 8.64, 10.39, 6.11], ["Ir", 3.41, 6.56, 4.49], ["Ir", 10.5, 2.11, 7.25], ["Ir", 6.87, 0.18, 9.9], ["Ir", 7.76, 3.81, 11.4], ["Ir", 10.45, 0.2, 2.47], ["Ir", 6.14, 2.9, 1.96], ["Ir", 6.66, 9.57, 4.73], ["Ir", 2.32, 7.44, 0.67], ["Ir", 12.36, 1.85, 0.2], ["Ir", 7.92, 5.84, 9.41], ["Ir", 2.01, 2.49, 2.4], ["Ir", 1.4, 5.03, 8.55], ["Ir", 6.22, 8.34, 10.18], ["Ir", 10.93, 6.94, 0.36], ["Ir", 3.07, 11.13, 8.61], ["Ir", 10.75, 12.14, 12.27], ["Ir", 6.25, 1.85, 7.02], ["Ir", 6.87, 0.29, 2.69], ["Ir", 0.09, 6.87, 6.73], ["Ir", 10.45, 8.69, 3.67], ["Ir", 3.33, 5.59, 2.12], ["Ir", 5.91, 5.86, 11.4], ["Ir", 8.26, 5.57, 3.7], ["Ir", 2.88, 3.85, 0.09], ["Ir", 5.96, 7.11, 4.25], ["Ir", 6.46, 10.48, 11.75], ["Ir", 1.67, 9.99, 0.36], ["Ir", 11.9, 3.46, 5.43], ["Ir", 1.04, 0.21, 6.15], ["Ir", 5.25, 6.13, 8.87], ["Ir", 1.06, 0.41, 8.86]]}, "notes_on_the_results": {"doubts": ["Up to 7 of a cell's light atoms ended within 1.6 Å of another, and so are bonded to each other.", "A relaxation stopped early, with forces of up to 0.13 eV/Å and pressures of up to 0.1 GPa."]}, "run_times": ["melting and quenching, on the learned potential PET-MAD-XS, 3 runs (140 atoms): 814 to 1,380 s each on 4 vCPUs (AMD EPYC, Intel Xeon).", "relaxations with the learned potential PET-MAD, and not DFT, 3 runs (140 atoms): 20 to 36 s each on 4 vCPUs (AMD EPYC, Intel Xeon).", "PBEsol relaxation, in VASP, 8 runs (140 atoms): 655 to 4,759 s each on 32 vCPUs (AMD EPYC, Intel Xeon).", "r²SCAN single point with optical matrix elements, in VASP, 3 runs (140 atoms): 1,382 to 2,552 s each on 32 vCPUs (AMD EPYC).", "PBEsol single point with optical matrix elements, in VASP, 3 runs (140 atoms): 925 to 1,089 s each on 32 vCPUs (AMD EPYC).", "LDA single point with optical matrix elements, in VASP, 3 runs (140 atoms): 946 to 1,826 s each on 32 vCPUs (AMD EPYC, Intel Xeon)."]}